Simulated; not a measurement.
{"formula": "Bi3(TeO6)(BO3)", "space_group": "P6_3", "property": "point defect", "of": {"defect": "Nd on Bi's site"}, "method": {"name": "r²SCAN supercell at one k-point, searched from several starting structures in PBEsol, corrected for its size, and set against HSE06's band edges, with the 4f electrons of Nd held in the core, as many as Nd³⁺ has", "program": "VASP 6.6.1, with our DFT code for the band edges and the permittivity, and pydefect 0.10.1 for the correction", "known_error": "This sort of defect wasn't checked systematically, but donors' levels deeper than 0.1 eV were 0.4 eV from measured ones on average, and anion vacancies' 0.6 eV; any level at which the 4f shell of Nd gains or loses an electron is missing, and so is any charge that needs one; formation energies were 0.5 eV off for Schottky and Frenkel pairs, nearly all in halides, and a like calculation of neutral oxygen vacancies was 0.8 eV off."}, "notes": ["Charges from +2 to −2 were calculated, in a supercell of 84 atoms whose images lie 10.6 Å apart. There, at one mean-value k-point, away from Γ, VASP relaxed 17 defect structures with PBEsol, and then, with r²SCAN, the best at each charge that the defect held. A relaxation stops, often at its first step in the second functional, once it is predicted to gain under 4 meV more in the first or 8 meV in the second, and that gain is counted. One that runs out of steps may have up to 50 meV left. The size correction (after Kumagai and Oba) uses a static permittivity of 18 to 44 by axis.", "The 4f electrons of Nd are held in the core, so any band edge, level or trapping that they would bring is left out.", "O₂ is taken as no richer than at 1000 K and 1 bar, and all else is at 0 K.", "An electron that might trap itself beside it wasn't sought. Only the nearest neighbours are listed, so longer bonds may be left out. In such a compound of Bi, HSE06's gap may be too wide as well as too narrow, and the levels' depths err with it. The edges' error also passes into the formation energies of charged states, and of those with a shallow or localised carrier.", "The remaining notes are on the crystal's structure and ground state.", "With spin–orbit coupling a gap in r²SCAN is usually too narrow, so it needn't be nearer the real one than the gap without."], "caution": "Some of these results are doubtful; see the notes after them.", "values": {"host_band_gap_eV": 4.03, "stable_charges": [0], "further_charges_may_be_stable": true, "transition_levels": [], "formation_energy_with_fermi_level_at_valence_band_top_eV": {"0": 0.13}, "formation_energy_with_fermi_level_in_mid_gap_eV": 0.13, "growth_for_these_energies": {"favours_the_defect": "most", "chemical_potentials_from_elements_at_0_K_eV": {"Nd": -7.98, "Bi": -1.56}, "in_equilibrium_with": ["solid Nd₃(TeO₆)(BO₃) (structure by analogy)"]}}, "structure": {"cell": {"a": 8.798, "c": 5.87}, "sites": [["Bi", "6c", 0.0491, 0.3466, 0], ["B", "2a", 0, 0, 0.1851], ["Te", "2b", "1/3", "2/3", 0.5275], ["O", "6c", 0.079, 0.1799, 0.6798], ["O", "6c", 0.1249, 0.5842, 0.7161], ["O", "6c", 0.2141, 0.7538, 0.3395]], "relaxed_in": "r²SCAN", "starting_structure": "a measured one from the Crystallography Open Database"}, "ground_state": {"method": "r²SCAN", "program": "our DFT code", "energy_above_hull_meV_per_atom": 0, "magnetic_order": "none"}, "notes_on_the_results": {"notes": ["Aligned by the mean electrostatic potential, HSE06's valence-band top lies 0.51 eV below r²SCAN's, and its conduction-band bottom 0.21 eV above r²SCAN's, whose gap is 3.31 eV with the supercell's settings. These values leave out spin–orbit coupling, which narrows the ground state's gap by 0.45 eV. Unless it is said below, a deep level stays put while those edges move, so its depth changes by that edge's shift.", "At a charge of 0, it has 8 O at 2.39 to 2.91 Å, where Bi had 7 O at 2.23 to 3.10 Å. At a charge of −2, it has 7 O at 2.39 to 2.50 Å, where Bi had 6 O at 2.23 to 2.50 Å, and one O atom has moved 0.9 Å towards the defect's site. At a charge of +1 the defect has the localised hole. It is shared by two O, which close from 2.59 to 2.45 Å and hold 30% and 18% of its orbital.", "At a charge of +2 it or the atoms near it can rearrange, but the best such structure that was found misses being stable by 0.51 eV where it comes nearest: it has 8 O at 2.34 to 2.73 Å, where Bi had 6 O at 2.23 to 2.50 Å, and lies 0.5 Å off the site.", "The following capture's numbers are only for information, and aren't settled, since the energy of one of its two charges isn't. At a charge of +1 the defect can capture an electron from the conduction-band bottom, which frees 3.66 eV. The atoms then move, by 2.4 amu^½ Å in mass-weighted distance, and give 0.66 eV to phonons, so the emission peaks at 3.01 eV. Of that relaxation, 0.24 eV is the correction for the cell's size, mostly for the ions' polarisation beyond it. The motion and its forces are only those within the cell. By the forces that set off that motion, the phonons' mean energy is 54 meV, and so the Huang–Rhys factor is 12. That makes the band 0.45 eV wide at half its height in the cold, and 0.50 eV at 300 K. The two states' parabolas cross 3.4 eV up, which is the classical barrier to capture without light. Any error in HSE06's gap passes into these energies.", "At a charge of −2, but for the move of the conduction-band bottom to HSE06's, electrons are bound hardly more deeply than in the perfect crystal, if at all, and may lie on the host. So that charge isn't counted. A hole traps itself beside it by 0.36 eV, and in the perfect crystal by 0.33 eV, so the defect hardly binds it, and the energy and levels at a charge of +1 aren't counted. Whether a charge more negative than 0 is stable isn't known, since that turns on an energy that this method can't give.", "These numbers aren't settled, and are only for information. With the Fermi level at the valence-band top, the formation energy came out at 0.28 eV at a charge of +2, −0.23 eV at +1, 3.71 eV at −1 and 6.21 eV at −2. A localised carrier's energy is from an orbital of the distorted cell without it, and moves with its band edge from r²SCAN to HSE06. Counted from the valence-band top, the runs put the level (+1/0) at 0.36 eV and the level (0/−2) at 3.04 eV.", "The remaining notes are on the crystal's structure and ground state.", "Without spin–orbit coupling, a wide gap in r²SCAN of an oxide of Bi is typically within about 10% of the measured edge of absorption."]}, "run_times": {"this_property": ["Our DFT code, HSE06 single point with band energies (28 atoms, 36 k-points, bands at 4 k-points): 3.6 min on 16 vCPUs (AMD EPYC).", "Our DFT code, r²SCAN single point with band energies (28 atoms, 80 k-points, bands at 4 k-points): 34 s on 4 vCPUs (AMD EPYC).", "Our DFT code, r²SCAN DFPT Γ-point phonons, permittivity and Born charges with their ground state (28 atoms, 36 k-points, further k-points of its own for the field's response): 1.8 min on 16 vCPUs (AMD EPYC).", "pydefect, finite-size charge corrections, 25 runs: 2 to 12 s each on 4 vCPUs (AMD EPYC), summing to 1.9 min.", "Its runs, timed or not, include those on the perfect crystal, and any on an element, but not those behind its hull of competing phases."]}}